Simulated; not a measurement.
{"formula": "HfZrFe2Ir2Al2", "space_group": "P-4m2", "property": "Mössbauer parameters", "of": {"nucleus": "57Fe"}, "method": {"name": "r²SCAN", "program": "dft", "known_error": "In our tests its isomer shifts missed 37 measured ones by 0.07 mm/s on average, and its splittings were typically a quarter off, but far more in FeSi, FeP and FeSe and where d orbitals are nearly degenerate."}, "notes": ["The parameters are for atoms at rest. Velocities are for the γ ray of 14.41 keV. The splitting has the sign of eQVzz, for the excited level's tabulated quadrupole moment Q of +160 mb (Stone, IAEA, INDC(NDS)-0833, 2021).", "The isomer shift is against α-iron, at room temperature, from the density at the nucleus by a straight line that is fitted to the measured shifts of 37 sites.", "Spin–orbit coupling is left out, which can move the gradients at and beside Hf and Ir. In our tests it moved some heavy elements' by next to nothing, and Bi's in Bi₂Se₃ by over half.", "Where the asymmetry is near 1, the signs and Vzz's axis say little.", "The remaining notes are on the crystal's structure and ground state.", "r²SCAN puts the magnetic metals Cr, Fe and Co too low in energy beside many of their compounds, so one that has been made can seem unstable, most of all where that element is among its competing phases.", "In an intermetallic compound, boride, carbide or silicide of a transition metal, the gap in r²SCAN can be too wide as well as too narrow."], "structure": {"cell": {"a": 4.359, "c": 6.166}, "sites": [["Hf", "1a", 0, 0, 0], ["Zr", "1c", 0.5, 0.5, 0.5], ["Fe", "2g", 0, 0.5, 0.2486], ["Ir", "2g", 0, 0.5, 0.7518], ["Al", "1b", 0.5, 0.5, 0], ["Al", "1d", 0, 0, 0.5]], "relaxed_in": "r²SCAN", "starting_structure": "a calculated one from the Open Quantum Materials Database"}, "values": {"sites": {"Fe": {"isomer_shift_mm_per_s": 0.34, "quadrupole_splitting_mm_per_s": 0.04, "Vzz_1e21_V_per_m2": 0.23, "asymmetry": 0.98}}}, "ground_state": {"method": "r²SCAN", "program": "dft", "energy_above_hull_meV_per_atom": 87, "magnetic_order": "none"}, "notes_on_the_results": {"notes": ["At Fe the asymmetry is so near 1 that the quadrupole splitting and Vzz have no sign.", "By Löwdin's projections, Fe's d orbitals hold 7.03 electrons, and dxy + dx²−y² − (dxz + dyz)/2 − dz² is 0.00, with z along the axis of Vzz. These counts move charge from anions to cations, so they compare only between sites with like neighbours, and to about 0.03 electron. A positive imbalance makes Vzz more positive, but uneven p orbitals, which aren't counted, often outweigh it."]}, "run_times": {"this_property": ["r²SCAN single point with electric field gradients (8 atoms, 360 k-points): 22 s on 4 vCPUs (AMD EPYC).", "r²SCAN single point (8 atoms, 360 k-points): 25 s on 4 vCPUs (AMD EPYC).", "Together these used 3.1 vCPU-minutes."]}}